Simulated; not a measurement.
{"formula": "Ba6BiP3", "space_group": "P2_1/m", "property": "Seebeck coefficient against doping and temperature", "of": {"carriers": "holes"}, "method": {"name": "Boltzmann equation at a constant relaxation time, on r²SCAN's bands with spin–orbit coupling and without rVV10", "program": "The DFT code and BoltzTraP2 26.3.1", "known_error": "In our tests on 18 doped crystals with gaps under 1 eV in r²SCAN, it missed 76 measured coefficients by 24 μV/K in the median, and nine in ten by under 100. Our checks add no k-points between the lines that a note describes, so a value can occasionally be off by several times what they show, above all where many bands cross near an edge, as in a supercell."}, "notes": ["Each mass is that of one parabolic band with as many holes and the same conductivity or Seebeck coefficient. Those are of the holes alone, and count the undoped crystal's own among them.", "While one sign of carrier conducts, the coefficient depends on how the relaxation time changes with energy, and not on its length. The second set of values has scattering in proportion to the density of states, which in doped crystals missed measurements by more, nearly always falling short, and sometimes had the wrong sign.", "The highest power factor is sought among the dopings of 10¹⁷ to 10²¹ per cm³ that give the coefficient the carriers' own sign, and leave the Fermi level within 0.5 eV of the gap.", "Doping only moves the Fermi level in the static crystal's bands, which is crude at 10²¹ per cm³. Phonon drag and polarons are left out, and whether the crystal can be so doped or so heated isn't calculated.", "The remaining notes are on the crystal's structure and ground state.", "Without spin–orbit coupling, the gap in r²SCAN+rVV10 of a compound of Pb, Bi or Po can be far wider than the real one, as it is in PbTe and Bi₂Te₃.", "With spin–orbit coupling a gap in r²SCAN+rVV10 is usually too narrow, so it needn't be nearer the real one than the gap without."], "caution": "Some of these results are doubtful; see the notes after them.", "values": {"net_doping_per_cm3": [1e+18, 1e+19, 1e+20, 1e+21], "seebeck_coefficient_microvolt_per_K": {"300 K": [490, 295, 121, 5], "600 K": [471, 375, 185, 15], "900 K": [180, 310, 217, 26]}, "seebeck_coefficient_with_scattering_by_density_of_states_microvolt_per_K": {"300 K": [430, 238, 93, 11], "600 K": [415, 331, 149, 12], "900 K": [197, 292, 186, 14]}, "seebeck_coefficient_by_axis_microvolt_per_K": {"best conducting": {"300 K": [498, 303, 128, 6], "600 K": [509, 381, 190, 15], "900 K": [266, 344, 222, 26]}, "second": {"300 K": [437, 240, 45, -65], "600 K": [101, 293, 103, -63], "900 K": [-332, -89, 132, -5]}, "third": {"300 K": [440, 242, 41, -51], "600 K": [172, 290, 92, -49], "900 K": [-270, -42, 117, 36]}}, "conductivity_over_relaxation_time_1e18_per_ohm_m_s": {"300 K": [0.045, 0.44, 3.9, 19], "600 K": [0.044, 0.35, 3.3, 17], "900 K": [0.25, 0.4, 2.8, 15]}, "conductivity_over_relaxation_time_by_axis_1e18_per_ohm_m_s": {"best conducting": {"300 K": [0.12, 1.2, 11, 57], "600 K": [0.12, 0.98, 9.2, 52], "900 K": [0.64, 1.1, 7.9, 46]}, "second": {"300 K": [0.01, 0.095, 0.53, 0.27], "600 K": [0.0076, 0.046, 0.32, 0.31], "900 K": [0.069, 0.057, 0.21, 0.36]}, "third": {"300 K": [0.0076, 0.072, 0.4, 0.12], "600 K": [0.0054, 0.034, 0.23, 0.14], "900 K": [0.044, 0.041, 0.15, 0.2]}}, "undoped_seebeck_coefficient_microvolt_per_K": {"300 K": 42, "600 K": 156, "900 K": 151}, "undoped_seebeck_coefficient_with_scattering_by_density_of_states_microvolt_per_K": {"300 K": -313, "600 K": 93, "900 K": 175}, "undoped_seebeck_coefficient_by_axis_microvolt_per_K": {"best conducting": {"300 K": 290, "600 K": 292, "900 K": 245}, "second": {"300 K": -644, "600 K": -421, "900 K": -351}, "third": {"300 K": -510, "600 K": -323, "900 K": -295}}, "undoped_conductivity_over_relaxation_time_1e18_per_ohm_m_s": {"300 K": 3.5e-05, "600 K": 0.023, "900 K": 0.24}, "undoped_conductivity_over_relaxation_time_by_axis_1e18_per_ohm_m_s": {"best conducting": {"300 K": 7.5e-05, "600 K": 0.054, "900 K": 0.61}, "second": {"300 K": 1.8e-05, "600 K": 0.0086, "900 K": 0.072}, "third": {"300 K": 1.1e-05, "600 K": 0.0051, "900 K": 0.046}}, "undoped_carriers_of_each_sign_per_cm3": {"300 K": 390000000000000.0, "600 K": 4e+17, "900 K": 5.7e+18}, "fermi_level_below_the_valence_band_top_eV": {"300 K": [-0.08, -0.02, 0.06, 0.3], "600 K": [-0.22, -0.11, 0.03, 0.3], "900 K": [-0.25, -0.19, -0.02, 0.29]}, "conductivity_mass_in_electron_masses": {"300 K": [0.62, 0.63, 0.73, 1.5], "600 K": [0.79, 0.8, 0.87, 1.6], "900 K": [0.96, 0.97, 1.0, 1.8]}, "seebeck_mass_in_electron_masses": {"300 K": [0.97, 0.98, 0.98, null], "600 K": [0.93, 0.93, 0.9, 0.24], "900 K": [0.84, 0.84, 0.81, 0.29]}, "highest_power_factor_over_relaxation_time_1e10_W_per_m_K2_s": {"300 K": 6.0, "600 K": 11, "900 K": 14}, "doping_at_that_power_factor_per_cm3": {"300 K": 6e+19, "600 K": 1e+20, "900 K": 2e+20}, "seebeck_coefficient_at_that_power_factor_microvolt_per_K": {"300 K": 156, "600 K": 172, "900 K": 183}, "gap_of_these_bands_eV": 0.56}, "structure": {"cell": {"a": 12.933, "b": 4.862, "c": 13.396, "beta": 107.54}, "sites": [["Ba", "2e", 0.0304, 0.25, 0.3985], ["Ba", "2e", 0.1053, 0.25, 0.9461], ["Ba", "2e", 0.377, 0.25, 0.5454], ["Ba", "2e", 0.5799, 0.25, 0.9125], ["Ba", "2e", 0.7031, 0.25, 0.2414], ["Ba", "2e", 0.7829, 0.25, 0.7282], ["Bi", "2e", 0.4377, 0.25, 0.2985], ["P", "2e", 0.0415, 0.25, 0.1688], ["P", "2e", 0.3374, 0.25, 0.911], ["P", "2e", 0.8169, 0.25, 0.4945]], "relaxed_in": "r²SCAN+rVV10", "starting_structure": "a calculated one from the Alexandria database"}, "ground_state": {"method": "r²SCAN+rVV10", "program": "dft", "energy_above_hull_meV_per_atom": 18, "magnetic_order": "none"}, "notes_on_the_results": {"notes": ["The undoped crystal's own electrons and holes change the coefficient by 10 μV/K or more up to 10¹⁸ per cm³ at 600 K and up to 10¹⁹ at 900 K, and the second set's often at heavier doping and lower temperature too. Those values hang on the gap, and on giving electrons and holes the same relaxation time. r²SCAN usually makes a gap too narrow. HSE06 gives these bands a gap of 0.78 eV.", "The bands have a gap of 0.56 eV, against a gap of 0.72 eV without spin–orbit coupling.", "The sums count the calculated bands' states within 1.2 eV of the band edges, with BoltzTraP2's limit on the Fermi function's argument (fd._FD_XMAX) set to 60. For the second set, our script finds the mean squared velocity at each energy in bins of 0.005 meV, on up to eight randomly shifted k-meshes.", "BoltzTraP2 interpolated the bands from 421 k-points that symmetry leaves distinct, and misses further points near the edges by about 2 meV. The crystal's lattice planes lie up to 12.8 Å apart, so each k-point near a band edge was put on a line of 16 across the zone, at right angles to those planes. As a check, the sums were repeated with lines of half as many, and with a Fourier series that is smoother from one line to the next, each time with other random shifts. That changes the given tables of Seebeck coefficients and conductivities by 3% or less, with a coefficient's size taken as at least 86 μV/K and at most 500. A Seebeck mass is also null where the coefficient is under 10 μV/K in size.", "The undoped values hang on the gap, and the coefficient above all on the assumption that electrons and holes have the same relaxation time. At 300 K the two sets disagree even in its sign, so the bands alone don't settle it. At 300 K they hold only for a perfect crystal, since a real one's defects can outnumber so few carriers.", "The values without an axis are for grains of all orientations side by side. In so low a symmetry the axes are the conductivity's principal ones, which are found anew at each doping and temperature. It can conduct under 5% as well along the second and along the third as it does at best, so the coefficient there is of little use, and a few carriers of the other sign can set it."]}, "run_times": {"this_property": ["r²SCAN single point (20 atoms, 16 k-points): 22 s on 4 vCPUs (AMD EPYC).", "r²SCAN single point (20 atoms, 48 k-points): 14 s on 16 vCPUs (AMD EPYC).", "r²SCAN single point with band energies, 2 runs (20 atoms, 36 k-points): 16 s (bands at 5 k-points) and 29 s (bands at 71 k-points) on 16 vCPUs (AMD EPYC).", "r²SCAN+SOC single point with band energies, 2 runs (20 atoms, 24 k-points): 63 s (bands at 18 k-points) and 2.0 min (bands at 84 k-points) on 16 vCPUs (Intel Xeon).", "r²SCAN+SOC single point with band energies (20 atoms, 24 k-points, bands at 68 k-points): 6 s on one H100 GPU.", "r²SCAN+SOC single point with band energies, 2 runs (20 atoms, 24 k-points): 3.8 min (bands at 144 k-points) and 6.4 min (bands at 145 k-points) on 16 vCPUs (Intel Xeon).", "BoltzTraP2, band interpolation and Boltzmann transport, 3 runs (20 atoms, 22 bands): from 7 s (215 irreducible k-points) to 12 s (421 irreducible k-points) on 4 vCPUs (Intel Xeon), summing to 29 s.", "Together these used 3.9 vCPU-hours and 6 s of an H100."]}}